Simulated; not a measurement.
{"formula": "Ba2NdSbO6", "space_group": "R-3", "property": "point defect", "of": {"defect": "W on Sb's site"}, "method": {"name": "r²SCAN supercell at one k-point, searched from several starting structures in PBEsol, relaxed in VASP, given its energies by single points in our DFT code, corrected for its size, and set against HSE06's band edges", "program": "VASP 6.6.1 for the supercells' structures, with our DFT code for their energies, our DFT code for the band edges and the permittivity, and pydefect 0.10.1 for the correction", "known_error": "Twenty donors' levels were 0.15 eV from measured ones on average, but the seven deeper than 0.1 eV were 0.4 off and the worst 1.4; formation energies were 0.5 eV off for Schottky and Frenkel pairs, nearly all in halides, and a like calculation of neutral oxygen vacancies was 0.8 eV off. All those tests but the oxygen vacancies' had VASP's energies for the supercells, and not our DFT code's. The cells weren't relaxed again in our DFT code, which would usually change the energies only slightly. A capture's relaxation and emission peak are more sensitive to that."}, "notes": ["Charges from +1 to −3 were calculated, in a supercell of 60 atoms whose images lie 10.5 Å apart. There, at one mean-value k-point, away from Γ, VASP relaxed 21 defect structures with PBEsol, and then, with r²SCAN, the best at each charge that the defect held. A relaxation stops, often at its first step in the second functional, once it is predicted to gain under 4 meV more in the first or 8 meV in the second, and that gain is counted. One that runs out of steps may have up to 50 meV left. The size correction (after Kumagai and Oba) uses a static permittivity of 21 to 26 by axis.", "Where W has a partly filled d or f shell, its levels are less sure, since r²SCAN misplaces such a shell.", "Each charge's spin was chosen at a k-point that splits degenerate levels, and in PBEsol unless another came close there, so a higher one may be the true one. Only the nearest neighbours are listed, so longer bonds may be left out. HSE06 often makes so wide a gap too narrow, by a few tenths of an eV or, in the widest, by over 2 eV, so levels may lie further from one edge or both than is given, and one just inside the true gap may be missed. The edges' error also passes into the formation energies of charged states, and of those with a shallow or localised carrier.", "Spin–orbit coupling is left out, though it is strong in the 5d shell of W, so any level or spin that involves that shell is less sure.", "The remaining notes are on the crystal's structure and ground state.", "Nd is calculated as trivalent, with its 4f electrons held in the core, so their moment and levels are left out. Its PAW file is pslibrary's, regenerated with an added f projector that was set by agreement with VASP.", "The gap in r²SCAN is usually too narrow, but the 4f levels that are left out, above all Pr's and Tb's, can really lie inside a wide gap, and make the real one narrower still.", "The ground state's values with spin–orbit coupling are our DFT code's without it, plus the changes that VASP finds in r²SCAN, since our DFT code can't add it with our PAW files that hold 4f electrons in the core."], "caution": "Some of these results are doubtful; see the notes after them.", "structure": {"cell": {"a": 6.087, "c": 14.798}, "sites": [["Ba", "6c", 0, 0, 0.251], ["Nd", "3a", 0, 0, 0], ["Sb", "3b", 0, 0, 0.5], ["O", "18f", 0.0273, 0.4727, 0.2443]], "relaxed_in": "r²SCAN", "starting_structure": "a calculated one from the Materials Project"}, "values": {"host_band_gap_eV": 5.73, "stable_charges": [1, 0, -1], "further_charges_may_be_stable": true, "transition_levels": [{"charges": "+1/0", "above_valence_band_eV": 4.21, "below_conduction_band_eV": 1.51}, {"charges": "0/-1", "above_valence_band_eV": 4.67, "below_conduction_band_eV": 1.06}], "formation_energy_with_fermi_level_at_valence_band_top_eV": {"+1": -3.18, "0": 1.03, "-1": 5.7}, "formation_energy_with_fermi_level_in_mid_gap_eV": -0.32, "growth_for_these_energies": {"favours_the_defect": "most", "chemical_potentials_from_elements_at_0_K_eV": {"W": -2.55, "Sb": -0.04}, "in_equilibrium_with": ["solid Nd₂O₃ from the Materials Project", "solid BaSb₃ from the Materials Project", "solid Ba₃WO₆ (structure by analogy)", "solid Ba₂WO₅ from the Materials Project"]}, "unpaired_electrons": {"+1": 0, "0": 1, "-1": 2}, "capture_of_a_carrier": {"charge_before": 0, "captures": "hole", "zero_phonon_line_eV": 4.21, "relaxation_energy_eV": 0.88, "mean_phonon_energy_meV": 87, "huang_rhys_factor": 10.1, "classical_barrier_to_nonradiative_capture_eV": 3.16, "emission_peak_if_radiative_eV": 3.33, "emission_width_at_300_K_eV": 0.67}}, "ground_state": {"method": "r²SCAN", "program": "our DFT code", "energy_above_hull_meV_per_atom": 0, "magnetic_order_without_4f_moments": "none"}, "notes_on_the_results": {"notes": ["Aligned by the mean electrostatic potential, HSE06's valence-band top lies 0.78 eV below r²SCAN's, and its conduction-band bottom 0.20 eV above r²SCAN's, whose gap is 4.75 eV with the supercell's settings. These values leave out spin–orbit coupling, which hardly changes the ground state's gap. The 4f electrons of Nd are held in the core, so any band edge, level or trapping that they would bring is left out. Unless it is said below, a deep level stays put while those edges move, so its depth changes by that edge's shift.", "The formation energies and levels are from single points in our DFT code with r²SCAN, at the same k-point, on the structures that VASP relaxed: the perfect cell's and the defect's at charges of +1, 0, −1, −2 and −3. The elements' energies are our DFT code's too, as the chemical potentials are. The structures, the spins, the orbitals that decide which states count and the relaxation that follows a capture are VASP's. So are r²SCAN's own gap and band edges above, and the energy by which the perfect crystal traps a carrier, which therefore compares only roughly with the energies here. Our DFT code holds the 4f electrons of Nd in the core too, with an f projector that was set by agreement with VASP.", "At a charge of +1, it has 6 O at 1.94 Å, where Sb had 6 O at 2.00 Å. At a charge of 0, with one unpaired electron and 86% of the atoms' spin on one W, it has 6 O at 1.96 to 2.01 Å, where Sb had 6 O at 2.00 Å. At a charge of −1, with two unpaired electrons and 86% of the atoms' spin on one W, it has 6 O at 2.02 to 2.06 Å, where Sb had 6 O at 2.00 Å. At a charge of −3, with two unpaired electrons and 86% of the atoms' spin on one W, it has 6 O at 1.99 to 2.09 Å, where Sb had 6 O at 2.00 Å.", "At a charge of 0 the defect can capture a hole from the valence-band top, which frees 4.21 eV. The atoms then move, by 1.8 amu^½ Å in mass-weighted distance, and give 0.88 eV to phonons, so the emission peaks at 3.33 eV. Of that relaxation, 0.38 eV is the correction for the cell's size, mostly for the ions' polarisation beyond it. The motion and its forces are only those within the cell. By the forces that set off that motion, the phonons' mean energy is 87 meV, and so the Huang–Rhys factor is 10. That makes the band 0.65 eV wide at half its height in the cold, and 0.67 eV at 300 K. The two states' parabolas cross 3.2 eV up, which is the classical barrier to capture without light. Any error in HSE06's gap passes into these energies. Stiff modes rule the phonons' mean energy, so the Huang–Rhys factor is a lower bound. This isn't the light of a transition within W's own d or f shells, which wasn't calculated. The hole is taken from its band's edge, though by this method it first traps itself in this crystal, by 0.48 eV, which would lower the zero-phonon line by as much. In our tests in GaN, this method's emission peaks were 0.15 to 0.9 eV too low.", "At a charge of −3, but for the move of the conduction-band bottom to HSE06's, electrons are bound hardly more deeply than in the perfect crystal, if at all, and may lie on the host. So that charge isn't counted. Whether a charge more negative than −1 is stable isn't known, since that turns on an energy that this method can't give.", "O₂ is taken as no richer than at 1000 K and 1 bar, and all else is at 0 K. With the Fermi level less than 3.18 eV above the valence-band top, or near enough to the conduction-band bottom, its energy may be below zero, and if so it would form until it had pushed the Fermi level back.", "At one or more charges, the potentials at the distant atoms, on which the correction for the supercell's size is aligned, disagree among themselves. So that correction is unusually uncertain there, and the values that it's likeliest to spoil aren't given."]}, "run_times": {"this_property": ["Our DFT code, r²SCAN single point (10 atoms, 4×4×4 k-mesh): 4 s on 4 vCPUs (AMD EPYC).", "Our DFT code, HSE06 single point with band energies (10 atoms, 3×3×3 k-mesh, bands at 1 k-point): 17 s on 16 vCPUs (Intel Xeon).", "Our DFT code, r²SCAN single point with band energies (10 atoms, 5×5×5 k-mesh, bands at 4 k-points): 8 s on 4 vCPUs (Intel Xeon).", "Our DFT code, r²SCAN DFPT Γ-point phonons, permittivity and Born charges with their ground state (10 atoms, 4×4×4 k-mesh, 4×4×4 k-mesh for the field's response in a reduced basis, 8×8×8 k-mesh for the sum of the electric susceptibility): 2.8 min on 16 vCPUs (AMD EPYC).", "pydefect, finite-size charge corrections, 27 runs: 2 to 3 s each on 4 vCPUs (AMD EPYC), summing to 57 s.", "Our DFT code, r²SCAN single point, 6 runs (60 atoms, 1 k-point): from 12 s to 74 s (spin-polarised, charged cell) on 16 vCPUs (Intel Xeon), summing to 3.1 min.", "Its runs, timed or not, include those on the perfect crystal, and any on an element, but not those behind its hull of competing phases."]}}